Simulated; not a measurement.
{"formula": "TmNiGa", "space_group": "Pnma", "property": "orbital make-up of the electronic states", "method": {"name": "r²SCAN, with Löwdin's projections of the states", "program": "our DFT code", "known_error": "In our tests on 61 crystals, our DFT code and VASP agreed within 0.05 eV on a centre and 1 point on a share nine times in ten, but another choice of orbitals often changes a share by 10 to 60% of itself, and typically moves a centre by 0.1 eV, or by 0.3 for an early metal's d and 0.7 for a metal's p."}, "notes": ["Our DFT code projects the states on free atoms' orbitals, made orthogonal by Löwdin's method, and our own script averages over energy, so counts and shares are approximate.", "A shell's centre is the mean energy of the middle 80% of its filled states, over all its element's atoms, and its marks are the means around their 10% and 90% points. Its count includes its share of the bonds, so a formally empty shell has one too.", "Energies are from the Fermi level, and states are counted down to −12 eV, or −17 for Tm 5d, Ga 4s and Ga 4p. A shell may have gaps between its marks, so its centre is a mean and needn't be a level. Weight in a distant band can pull a mark far out, and the centre too.", "Densities of states are of both spins, and are converged to about 5%, except beside narrow peaks and in dips. Those at the Fermi level are averaged over about 0.1 eV, so beside a steep edge they take in its tail.", "The rest of the states lies in shells that aren't named, such as most elements' outer s, or in no orbital, as between the atoms. Most metals' empty p shells aren't projected on, so their neighbours' counts and shares take in part of that weight.", "The d shell of Tm is wide enough to take in part of the neighbours' states, so its weight in the filled states and at the Fermi level can be too high.", "The remaining notes are on the crystal's structure and ground state.", "Tm is calculated as trivalent, with its 4f electrons held in the core, so their moment and levels are left out. Its PAW file is pslibrary's, regenerated with an added f projector that was set by agreement with VASP."], "caution": "The crystal's structure or ground state is in some doubt; see the notes after the results.", "values": {"filled_shells": {"Tm 5d": {"electrons_per_atom": 2.2, "centre_eV": -2.56, "lower_mark_eV": -6.5, "upper_mark_eV": -0.4}, "Ni 3d": {"electrons_per_atom": 8.8, "centre_eV": -1.92, "lower_mark_eV": -2.8, "upper_mark_eV": -1.1}, "Ga 4s": {"electrons_per_atom": 1.2, "centre_eV": -6.79, "lower_mark_eV": -8.5, "upper_mark_eV": -2.9}, "Ga 4p": {"electrons_per_atom": 2.5, "centre_eV": -2.56, "lower_mark_eV": -5.3, "upper_mark_eV": -0.4}}, "states_at_the_fermi_level_per_eV_per_atom": 0.54, "mean_states_per_eV_per_atom_in_ranges_from_the_fermi_level": {"−1.5 to 0 eV": 0.71, "−0.3 to 0 eV": 0.56, "0 to 0.3 eV": 0.6, "0 to 1.5 eV": 0.55}, "shares_at_the_fermi_level_percent": {"Tm 5d": 33, "Ga 4p": 32, "Ni 3d": 25, "Ga 4s": 2, "the rest": 9}, "states_at_the_fermi_level_per_eV_per_atom_of_its_element": {"Tm 5d": 0.53, "Ni 3d": 0.4, "Ga 4s": 0.034, "Ga 4p": 0.52}}, "structure": {"cell": {"a": 6.721, "b": 4.226, "c": 7.197}, "sites": [["Tm", "4c", 0.0169, 0.25, 0.1968], ["Ni", "4c", 0.2901, 0.25, 0.9059], ["Ga", "4c", 0.178, 0.25, 0.5783]], "relaxed_in": "r²SCAN", "starting_structure": "a calculated one from the Materials Project"}, "ground_state": {"method": "r²SCAN", "program": "our DFT code", "energy_above_hull_meV_per_atom": 0, "magnetic_order_without_4f_moments": "none"}, "notes_on_the_results": {"notes": ["Within 1.5 eV of the Fermi level the density of states, per eV and atom and averaged over about 0.1 eV, is highest (1.72) at the lower end of that range. Within 1.5 eV of the Fermi level it is lowest (0.34) at +0.90 eV.", "The remaining notes are on the crystal's structure and ground state.", "Learned potentials relaxed some other structures of this formula and put them higher, and DFT didn't calculate them, so one may still be lower."]}, "run_times": {"this_property": ["Our DFT code, r²SCAN single point with density of states (12 atoms, 270 k-points, 1,440-point k-mesh for the density of states): 53 s on 16 vCPUs (AMD EPYC)."]}}